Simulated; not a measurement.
{"material": "GaN/Al₀.₁₈₇₅Ga₀.₈₁₂₅N on GaN(10−10)", "family": "junctions of wurtzite nitrides and oxides", "design": {"substrate": "GaN", "face": "10-10", "first": "GaN", "second": "Al0.1875Ga0.8125N"}, "junction": "GaN/Al₀.₁₈₇₅Ga₀.₈₁₂₅N on GaN(10−10)", "substrate": "GaN", "face": "10-10", "method": "VASP. Each layer is strained to the substrate's lattice and relaxed in r²SCAN+rVV10. Its band edges are HSE06's, plus the shift that spin–orbit coupling gives the valence edge in r²SCAN. A superlattice of the two, relaxed in r²SCAN, lines them up. An alloy's conduction edge is the centre of its lowest unfolded valley.", "check_against_measurements": {"summary": "Against ten measured wurtzite junctions, all with GaN or ZnO as one side, changes in the barrier for holes were worse than predicting none. That comes from ScAlN on GaN, which missed a second-hand value (Jin et al., 2020, as quoted by Lonergan et al., 2026) by 0.79 eV. Our DFT code gives the same barrier within 0.01, and the cause is unchecked. Scandium was left out of these rules after that was seen. The other nine missed by 0.07 on average, where their measured barriers average only 0.11 and none is over 0.25, so they miss the bar too. Of four barriers for electrons, two came out at about half the measured value, and one at over twice it. Larger barriers are unchecked, and the gaps weren't scored.", "properties": {"barrier for electrons": {"bar": "missed, with only four measured junctions against the six needed, which were 0.18 eV off on barriers that average 0.33", "least_change_taken_as_resolved": "0.35 eV"}, "barrier for holes": {"bar": "missed, with an error in a change of 0.25 eV, or 0.09 without one junction with scandium, where predicting no change has 0.17 and the bar is half of that", "least_change_taken_as_resolved": "0.35 eV"}}, "failed": {"barrier for holes, counting one junction with scandium, which was then left out of the family": "an error in a change of 0.25 eV, against a bar of 0.09 and 0.17 for predicting no change"}}, "limits": "The atoms are at rest and the interfaces abrupt. Each layer is taken as coherent and uniform, whether or not it could be grown so. This method's gaps are mostly too small, by up to about 0.3 eV in cubic III–V compounds, 0.5 in cubic II–VI ones and 0.9 in ZnO, so it can close a narrow gap that is really open. An alloy's small cell can split its top valence bands without any strain, which lifts its valence edge. The small cell also mixes the valleys, so the conduction edge can lie 0.3 eV above the cell's lowest level, and is then uncertain by about 0.1.", "definition": "A barrier is the step in energy that a carrier meets in passing from the first layer into the second, as the mean of the superlattice's two interfaces. For electrons it is the second layer's conduction edge less the first's, and for holes the first layer's valence edge less the second's.", "barriers_eV": {"HSE06": {"electrons": 0.183, "holes": 0.096}, "HSE06 with spin–orbit coupling": {"electrons": 0.183, "holes": 0.098}}, "alignment_as_calculated": "of type I, with both carriers in the first layer, though its smaller barrier is near enough to zero for the method's error to change the type", "first_layer": {"material": "GaN", "cell": "four atoms", "unstrained_a_by_Vegards_law_A": 3.182, "mean_strain_in_plane_percent": 0.0, "strain_along_growth_axis_percent": -0.0, "mean_tensile_stress_in_plane_GPa": 0.0, "mean_bond_lengths_A": {"Ga–N": 1.947}, "band_gap_eV": {"HSE06": 3.224, "HSE06 with spin–orbit coupling": 3.222}, "HSE06_valleys_above_conduction_edge_eV": {"Γ": [-0.0], "U": [2.18, 2.18, 2.18], "K": [3.11], "M": [3.15, 3.15, 3.15]}, "r2SCAN_splitting_of_top_two_valence_bands_eV": 0.004, "structure_before_relaxing": {"cell_A": [[5.181, 0.0, 0.0], [0.0, 3.182, 0.0], [0.0, -1.591, 2.756]], "symbols": ["Ga", "N", "Ga", "N"], "positions_A": [[1.295, 0.0, 1.837], [3.238, 0.0, 1.837], [3.886, 1.591, 0.919], [0.648, 1.591, 0.919]]}, "structure_after_relaxing": {"cell_A": [[5.181, 0.0, 0.0], [0.0, 3.182, 0.0], [0.0, -1.591, 2.756]], "symbols": ["Ga", "N", "Ga", "N"], "positions_A": [[1.291, 0.0, 1.837], [3.243, 0.0, 1.837], [3.881, 1.591, 0.919], [0.652, 1.591, 0.919]]}}, "second_layer": {"material": "Al0.1875Ga0.8125N", "cell": "one special quasirandom structure of 32 atoms", "unstrained_a_by_Vegards_law_A": 3.167, "mean_strain_in_plane_percent": 0.62, "strain_along_growth_axis_percent": -0.4, "mean_tensile_stress_in_plane_GPa": 2.4, "mean_bond_lengths_A": {"Al–N": 1.901, "Ga–N": 1.951}, "band_gap_eV": {"HSE06": 3.503, "HSE06 with spin–orbit coupling": 3.503}, "HSE06_valleys_above_conduction_edge_eV": {"Γ": [0.0], "U": [1.94, 1.92, 1.94], "K": [2.7], "M": [2.94, 2.83, 2.94]}, "r2SCAN_splitting_of_top_two_valence_bands_by_strain_and_the_cells_low_symmetry_eV": 0.045, "structure_before_relaxing": {"cell_A": [[10.362, 0.0, 0.0], [0.0, 6.364, 0.0], [0.0, -3.182, 5.465]], "symbols": ["Al", "N", "Ga", "N", "Ga", "N", "Ga", "N", "Al", "N", "Ga", "N", "Ga", "N", "Al", "N", "Ga", "N", "Ga", "N", "Ga", "N", "Ga", "N", "Ga", "N", "Ga", "N", "Ga", "N", "Ga", "N"], "positions_A": [[1.295, 0.0, 1.822], [3.238, 0.0, 1.822], [3.886, 1.591, 0.911], [0.648, 1.591, 0.911], [1.295, -1.591, 4.554], [3.238, -1.591, 4.554], [3.886, 0.0, 3.643], [0.648, 0.0, 3.643], [1.295, 3.182, 1.822], [3.238, 3.182, 1.822], [3.886, 4.773, 0.911], [0.648, 4.773, 0.911], [1.295, 1.591, 4.554], [3.238, 1.591, 4.554], [3.886, 3.182, 3.643], [0.648, 3.182, 3.643], [6.476, 0.0, 1.822], [8.419, 0.0, 1.822], [9.067, 1.591, 0.911], [5.829, 1.591, 0.911], [6.476, -1.591, 4.554], [8.419, -1.591, 4.554], [9.067, 0.0, 3.643], [5.829, 0.0, 3.643], [6.476, 3.182, 1.822], [8.419, 3.182, 1.822], [9.067, 4.773, 0.911], [5.829, 4.773, 0.911], [6.476, 1.591, 4.554], [8.419, 1.591, 4.554], [9.067, 3.182, 3.643], [5.829, 3.182, 3.643]]}, "structure_after_relaxing": {"cell_A": [[10.362, 0.0, 0.0], [0.0, 6.364, 0.0], [0.0, -3.182, 5.463]], "symbols": ["Al", "N", "Ga", "N", "Ga", "N", "Ga", "N", "Al", "N", "Ga", "N", "Ga", "N", "Al", "N", "Ga", "N", "Ga", "N", "Ga", "N", "Ga", "N", "Ga", "N", "Ga", "N", "Ga", "N", "Ga", "N"], "positions_A": [[1.288, -0.0, 1.819], [3.183, -0.0, 1.817], [3.862, 1.591, 0.918], [0.695, 1.594, 0.954], [1.302, -1.594, 4.55], [3.261, -1.626, 4.528], [3.874, 0.0, 3.638], [0.672, 0.0, 3.609], [1.299, 3.182, 1.821], [3.204, 3.182, 1.857], [3.862, 4.773, 0.918], [0.695, 4.77, 0.954], [1.302, 1.594, 4.55], [3.261, 1.626, 4.528], [3.868, 3.182, 3.636], [0.668, 3.182, 3.606], [6.475, 0.0, 1.818], [8.43, -0.0, 1.813], [9.086, 1.593, 0.915], [5.82, 1.591, 0.918], [6.463, -1.598, 4.55], [8.427, -1.593, 4.551], [9.073, -0.0, 3.644], [5.83, 0.0, 3.645], [6.465, 3.182, 1.825], [8.421, 3.182, 1.816], [9.086, 4.771, 0.915], [5.82, 4.773, 0.918], [6.463, 1.598, 4.55], [8.427, 1.593, 4.551], [9.076, 3.182, 3.641], [5.772, 3.182, 3.644]]}}, "superlattice_before_relaxing": {"cell_A": [[10.362, 0.0, 0.0], [0.0, 6.364, 0.0], [0.0, 0.0, 21.949]], "symbols": ["Ga", "N", "Ga", "N", "Ga", "N", "Ga", "N", "Ga", "N", "Ga", "N", "Ga", "N", "Ga", "N", "Ga", "N", "Ga", "N", "Ga", "N", "Ga", "N", "Ga", "N", "Ga", "N", "Ga", "N", "Ga", "N", "Ga", "N", "Ga", "N", "Ga", "N", "Ga", "N", "Ga", "N", "Ga", "N", "Ga", "N", "Ga", "N", "Ga", "N", "Ga", "N", "Ga", "N", "Ga", "N", "Ga", "N", "Ga", "N", "Ga", "N", "Ga", "N", "Al", "N", "Ga", "N", "Ga", "N", "Ga", "N", "Al", "N", "Ga", "N", "Ga", "N", "Al", "N", "Ga", "N", "Ga", "N", "Ga", "N", "Ga", "N", "Ga", "N", "Ga", "N", "Ga", "N", "Ga", "N", "Al", "N", "Ga", "N", "Ga", "N", "Ga", "N", "Al", "N", "Ga", "N", "Ga", "N", "Al", "N", "Ga", "N", "Ga", "N", "Ga", "N", "Ga", "N", "Ga", "N", "Ga", "N", "Ga", "N", "Ga", "N"], "positions_A": [[1.291, 0.0, 1.837], [3.243, -0.0, 1.837], [3.881, 1.591, 0.919], [0.652, 1.591, 0.919], [1.291, 4.773, 4.593], [3.243, 4.773, 4.593], [3.881, 6.364, 3.674], [0.652, 0.0, 3.674], [1.291, 3.182, 7.348], [3.243, 3.182, 7.348], [3.881, 4.773, 6.43], [0.652, 4.773, 6.43], [1.291, 1.591, 10.104], [3.243, 1.591, 10.104], [3.881, 3.182, 9.185], [0.652, 3.182, 9.186], [1.291, 3.182, 1.837], [3.243, 3.182, 1.837], [3.881, 4.773, 0.919], [0.652, 4.773, 0.919], [1.291, 1.591, 4.593], [3.243, 1.591, 4.593], [3.881, 3.182, 3.674], [0.652, 3.182, 3.674], [1.291, 0.0, 7.348], [3.243, -0.0, 7.348], [3.881, 1.591, 6.43], [0.652, 1.591, 6.43], [1.291, 4.773, 10.104], [3.243, 4.773, 10.104], [3.881, 6.364, 9.185], [0.652, -0.0, 9.186], [6.472, 0.0, 1.837], [8.424, -0.0, 1.837], [9.062, 1.591, 0.919], [5.833, 1.591, 0.919], [6.472, 4.773, 4.593], [8.424, 4.773, 4.593], [9.062, 6.364, 3.674], [5.833, 0.0, 3.674], [6.472, 3.182, 7.348], [8.424, 3.182, 7.348], [9.062, 4.773, 6.43], [5.833, 4.773, 6.43], [6.472, 1.591, 10.104], [8.424, 1.591, 10.104], [9.062, 3.182, 9.185], [5.833, 3.182, 9.186], [6.472, 3.182, 1.837], [8.424, 3.182, 1.837], [9.062, 4.773, 0.919], [5.833, 4.773, 0.919], [6.472, 1.591, 4.593], [8.424, 1.591, 4.593], [9.062, 3.182, 3.674], [5.833, 3.182, 3.674], [6.472, 0.0, 7.348], [8.424, -0.0, 7.348], [9.062, 1.591, 6.43], [5.833, 1.591, 6.43], [6.472, 4.773, 10.104], [8.424, 4.773, 10.104], [9.062, 6.364, 9.185], [5.833, -0.0, 9.186], [1.288, -0.0, 12.841], [3.183, 6.364, 12.84], [3.862, 1.591, 11.941], [0.695, 1.594, 11.977], [1.302, 4.77, 15.572], [3.261, 4.738, 15.55], [3.874, -0.0, 14.66], [0.672, 0.0, 14.632], [1.299, 3.182, 12.844], [3.204, 3.182, 12.88], [3.862, 4.773, 11.941], [0.695, 4.77, 11.977], [1.302, 1.594, 15.572], [3.261, 1.626, 15.55], [3.868, 3.182, 14.658], [0.668, 3.182, 14.628], [6.475, -0.0, 12.84], [8.43, -0.0, 12.836], [9.086, 1.593, 11.937], [5.82, 1.591, 11.94], [6.463, 4.766, 15.572], [8.427, 4.771, 15.573], [9.073, 6.364, 14.666], [5.83, -0.0, 14.667], [6.465, 3.182, 12.847], [8.421, 3.182, 12.838], [9.086, 4.771, 11.937], [5.82, 4.773, 11.94], [6.463, 1.598, 15.572], [8.427, 1.593, 15.573], [9.076, 3.182, 14.664], [5.772, 3.182, 14.666], [1.288, 3.182, 18.304], [3.183, 3.182, 18.303], [3.862, 4.773, 17.404], [0.695, 4.776, 17.44], [1.302, 1.588, 21.036], [3.261, 1.556, 21.014], [3.874, 3.182, 20.123], [0.672, 3.182, 20.095], [1.299, -0.0, 18.307], [3.204, -0.0, 18.343], [3.862, 1.591, 17.404], [0.695, 1.588, 17.44], [1.302, 4.776, 21.036], [3.261, 4.808, 21.014], [3.868, 0.0, 20.122], [0.668, 0.0, 20.091], [6.475, 3.182, 18.304], [8.43, 3.182, 18.299], [9.086, 4.775, 17.4], [5.82, 4.773, 17.404], [6.463, 1.584, 21.036], [8.427, 1.589, 21.037], [9.073, 3.182, 20.129], [5.83, 3.182, 20.131], [6.465, 0.0, 18.311], [8.421, 0.0, 18.302], [9.086, 1.589, 17.4], [5.82, 1.591, 17.404], [6.463, 4.78, 21.036], [8.427, 4.775, 21.037], [9.076, 6.364, 20.127], [5.772, -0.0, 20.13]]}, "superlattice_after_relaxing": {"cell_A": [[10.362, 0.0, 0.0], [0.0, 6.364, 0.0], [0.0, 0.0, 21.949]], "symbols": ["Ga", "N", "Ga", "N", "Ga", "N", "Ga", "N", "Ga", "N", "Ga", "N", "Ga", "N", "Ga", "N", "Ga", "N", "Ga", "N", "Ga", "N", "Ga", "N", "Ga", "N", "Ga", "N", "Ga", "N", "Ga", "N", "Ga", "N", "Ga", "N", "Ga", "N", "Ga", "N", "Ga", "N", "Ga", "N", "Ga", "N", "Ga", "N", "Ga", "N", "Ga", "N", "Ga", "N", "Ga", "N", "Ga", "N", "Ga", "N", "Ga", "N", "Ga", "N", "Al", "N", "Ga", "N", "Ga", "N", "Ga", "N", "Al", "N", "Ga", "N", "Ga", "N", "Al", "N", "Ga", "N", "Ga", "N", "Ga", "N", "Ga", "N", "Ga", "N", "Ga", "N", "Ga", "N", "Ga", "N", "Al", "N", "Ga", "N", "Ga", "N", "Ga", "N", "Al", "N", "Ga", "N", "Ga", "N", "Al", "N", "Ga", "N", "Ga", "N", "Ga", "N", "Ga", "N", "Ga", "N", "Ga", "N", "Ga", "N", "Ga", "N"], "positions_A": [[1.292, -0.0, 1.834], [3.243, -0.0, 1.839], [3.881, 1.586, 0.912], [0.656, 1.59, 0.907], [1.293, 4.773, 4.595], [3.245, 4.772, 4.592], [3.882, 6.364, 3.675], [0.654, -0.0, 3.674], [1.293, 3.182, 7.356], [3.245, 3.182, 7.348], [3.883, 4.773, 6.43], [0.655, 4.773, 6.435], [1.293, 1.592, 10.122], [3.244, 1.594, 10.102], [3.885, 3.182, 9.184], [0.654, 3.182, 9.198], [1.292, 3.182, 1.83], [3.244, 3.182, 1.826], [3.881, 4.778, 0.912], [0.656, 4.774, 0.907], [1.293, 1.591, 4.595], [3.245, 1.592, 4.592], [3.882, 3.182, 3.669], [0.656, 3.182, 3.672], [1.294, -0.0, 7.357], [3.245, 0.0, 7.351], [3.883, 1.591, 6.43], [0.655, 1.591, 6.435], [1.293, 4.772, 10.122], [3.244, 4.77, 10.102], [3.884, 6.364, 9.189], [0.655, -0.0, 9.2], [6.473, -0.0, 1.845], [8.426, -0.0, 1.843], [9.063, 1.59, 0.923], [5.834, 1.59, 0.929], [6.473, 4.772, 4.595], [8.426, 4.773, 4.595], [9.064, 6.364, 3.678], [5.834, -0.0, 3.68], [6.474, 3.182, 7.347], [8.426, 3.182, 7.347], [9.065, 4.773, 6.431], [5.835, 4.773, 6.431], [6.474, 1.592, 10.101], [8.43, 1.591, 10.102], [9.064, 3.182, 9.183], [5.837, 3.182, 9.182], [6.473, 3.182, 1.842], [8.426, 3.182, 1.841], [9.063, 4.774, 0.923], [5.834, 4.774, 0.929], [6.473, 1.591, 4.595], [8.426, 1.591, 4.595], [9.065, 3.182, 3.677], [5.834, 3.182, 3.677], [6.473, -0.0, 7.348], [8.426, 0.0, 7.348], [9.065, 1.591, 6.431], [5.835, 1.591, 6.431], [6.474, 4.772, 10.101], [8.43, 4.773, 10.102], [9.064, 6.364, 9.184], [5.837, -0.0, 9.184], [1.286, 0.0, 12.845], [3.182, 6.364, 12.838], [3.861, 1.596, 11.946], [0.693, 1.594, 11.988], [1.301, 4.771, 15.571], [3.26, 4.739, 15.551], [3.873, 0.0, 14.66], [0.672, 0.0, 14.633], [1.298, 3.182, 12.851], [3.202, 3.182, 12.889], [3.861, 4.768, 11.946], [0.693, 4.77, 11.988], [1.301, 1.593, 15.571], [3.26, 1.625, 15.551], [3.868, 3.182, 14.662], [0.665, 3.182, 14.631], [6.474, 0.0, 12.832], [8.429, 0.0, 12.831], [9.086, 1.594, 11.933], [5.819, 1.591, 11.931], [6.462, 4.767, 15.57], [8.426, 4.771, 15.572], [9.072, 6.364, 14.663], [5.83, -0.0, 14.662], [6.463, 3.182, 12.843], [8.419, 3.182, 12.835], [9.086, 4.77, 11.933], [5.819, 4.773, 11.931], [6.462, 1.597, 15.57], [8.426, 1.593, 15.572], [9.074, 3.182, 14.662], [5.772, 3.182, 14.664], [1.285, 3.182, 18.297], [3.18, 3.182, 18.302], [3.861, 4.773, 17.404], [0.693, 4.776, 17.436], [1.299, 1.588, 21.017], [3.259, 1.553, 21.013], [3.869, 3.182, 20.124], [0.67, 3.182, 20.082], [1.296, 0.0, 18.299], [3.2, 0.0, 18.341], [3.861, 1.591, 17.404], [0.693, 1.589, 17.436], [1.299, 4.776, 21.017], [3.259, 4.811, 21.013], [3.865, -0.0, 20.118], [0.664, -0.0, 20.077], [6.473, 3.182, 18.305], [8.428, 3.182, 18.301], [9.083, 4.775, 17.4], [5.818, 4.773, 17.403], [6.46, 1.584, 21.039], [8.42, 1.588, 21.039], [9.071, 3.182, 20.132], [5.825, 3.182, 20.134], [6.463, -0.0, 18.312], [8.419, 0.0, 18.302], [9.083, 1.589, 17.4], [5.818, 1.591, 17.403], [6.46, 4.78, 21.039], [8.42, 4.776, 21.039], [9.073, 6.364, 20.129], [5.768, -0.0, 20.132]]}, "run_times": ["r²SCAN+rVV10 relaxation of a strained layer in VASP, 2 runs (4 to 32 atoms): 87 to 916 s each on 16 vCPUs (AMD EPYC, Intel Xeon).", "r²SCAN and HSE06 levels of a strained layer in VASP, 2 runs (4 to 32 atoms): 257 to 2,314 s each on 16 vCPUs (AMD EPYC, Intel Xeon).", "r²SCAN levels of a strained layer, without and with spin–orbit coupling, in VASP, 2 runs (4 to 32 atoms): 47 to 797 s each on 16 vCPUs (AMD EPYC, Intel Xeon).", "r²SCAN relaxation of the superlattice in VASP (128 atoms): 889 s on 60 vCPUs (Intel Xeon)."]}